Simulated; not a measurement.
{"formula": "Ca2HfZrO6", "space_group": "P2_1/c", "property": "point defect", "of": {"defect": "Nb on Zr's site"}, "method": {"name": "DD-RSH-CAM supercell at one k-point, with the atoms held where r²SCAN left them after a search in PBEsol, and corrected for its size", "program": "VASP 6.6.1, with our DFT code for the band gap and the permittivities, and pydefect 0.10.1 for the correction", "known_error": "Seventeen donors' levels were 0.19 eV from measured ones on average, but the six deeper than 0.1 eV were 0.4 off and the worst 1.7."}, "notes": ["Charges from +1 to −3 were calculated, in a supercell of 80 atoms whose images lie 11.1 Å apart. There, at one mean-value k-point, away from Γ, VASP relaxed 21 defect structures with PBEsol, and then, with r²SCAN, the best at each charge that the defect held. A relaxation stops, often at its first step in the second functional, once it is predicted to gain under 4 meV more in the first or 8 meV in the second, and that gain is counted. One that runs out of steps may have up to 50 meV left. The size correction (after Kumagai and Oba) uses a static permittivity of 27 to 45 by axis.", "VASP then ran DD-RSH-CAM on six of the defect's structures and on the perfect cell, with the atoms held. Those are the states that were stable in r²SCAN or might become so, with any other spin that lay lowest in PBEsol but that neither of the two could hold, and the hybrid hasn't tested any other charge. The valence-band top is the perfect cell's highest level, moved by r²SCAN's step from its k-point to the true top, and the gap of 7.3 eV is DD-RSH-CAM's by our DFT code. These values leave out spin–orbit coupling, which narrows the ground state's gap by 0.03 eV. DD-RSH-CAM's share of exact exchange falls from 100% at short range to 24% at long range, which is the inverse of the crystal's electronic permittivity, and is half way between at 0.3 Å. Where a band edge is made of d levels whose shell isn't full, DD-RSH-CAM's gap can be far too wide: by 1 to 3 eV in the monoxides from MnO to NiO (Liu et al., 2020, J. Phys.: Condens. Matter 32, 015502). In our tests it is 0.7 eV too wide in TiO₂, whose shell is empty, and in LiCoO₂, whose cobalt has no moment, it is 6.5 eV where HSE06 gives 4.2.", "Where Nb has a partly filled d or f shell, its levels are less sure, since its structures and spins come from semilocal functionals, and a hybrid too can misplace such a shell.", "Each charge's spin was chosen at a k-point that splits degenerate levels, and in PBEsol unless another came close there, so a higher one may be the true one. Only the nearest neighbours are listed, so longer bonds may be left out.", "The remaining notes are on the crystal's structure and ground state.", "The gap in r²SCAN is typically 20 to 30% too narrow, by our tests."], "caution": "Some of these results are doubtful; see the notes after them.", "structure": {"cell": {"a": 5.567, "b": 5.753, "c": 9.737, "beta": 124.85}, "sites": [["Ca", "4e", 0.2367, 0.051, 0.7501], ["Hf", "2a", 0, 0, 0], ["Zr", "2d", 0.5, 0, 0.5], ["O", "4e", 0.1407, 0.2016, 0.4436], ["O", "4e", 0.2449, 0.6998, 0.444], ["O", "4e", 0.3549, 0.0401, 0.2489]], "relaxed_in": "r²SCAN", "starting_structure": "a calculated one from the Alexandria database"}, "values": {"host_band_gap_eV": 7.25, "stable_charges": [1, 0, -1, -2], "transition_levels": [{"charges": "+1/0", "above_valence_band_eV": 4.95, "below_conduction_band_eV": 2.3}, {"charges": "0/-1", "above_valence_band_eV": 5.59, "below_conduction_band_eV": 1.66}, {"charges": "-1/-2", "above_valence_band_eV": 6.52, "below_conduction_band_eV": 0.73}]}, "ground_state": {"method": "r²SCAN", "program": "our DFT code", "energy_above_hull_meV_per_atom": 0, "magnetic_order": "none"}, "notes_on_the_results": {"notes": ["As the Fermi level rises through the gap, the defect's charge goes from +1 to 0, then −1, then −2. (+1/0) lies 4.95 eV above the valence-band top and 2.30 eV below the conduction-band bottom. (0/−1) lies 5.59 eV above the valence-band top and 1.66 eV below the conduction-band bottom. (−1/−2) lies 6.52 eV above the valence-band top and 0.73 eV below the conduction-band bottom.", "Counting from the valence-band top, the study from r²SCAN's energies, in HSE06's gap of 5.9 eV, has (+1/0) at 4.42 eV; (0/−1) at 4.87 eV; (−1/−2) at 5.53 eV. That puts (+1/0) 1.44 eV, (0/−1) 0.99 eV and (−1/−2) 0.33 eV below HSE06's conduction-band bottom.", "At a charge of +1, it has 6 O at 2.02 Å, where Zr had 6 O at 2.10 Å. At a charge of 0, with one unpaired electron and 86% of the atoms' spin on one Nb, it has 6 O at 2.03 to 2.10 Å, where Zr had 6 O at 2.10 Å. At a charge of −1, with two unpaired electrons and 91% of the atoms' spin on one Nb, it has 6 O at 2.13 to 2.17 Å, where Zr had 6 O at 2.10 Å. At a charge of −2, with three unpaired electrons and 89% of the atoms' spin on one Nb, it has 6 O at 2.19 Å, where Zr had 6 O at 2.10 Å.", "At a charge of −2, DD-RSH-CAM leaves a force of 0.8 eV/Å, net of any in the perfect cell, on an atom, so that state might gain up to some tenths of an eV by relaxing.", "In the study in r²SCAN, the last electron at a charge of −2 is bound hardly more deeply, if at all, than one that traps itself in the perfect crystal, which gains 0.20 eV with its self-interaction avoided. So it may belong or pass to the host, and that charge may not be stable."]}, "run_times": {"this_property": ["Our DFT code, r²SCAN DFPT permittivity and Born charges with their ground state (20 atoms, 36 k-points, further k-points of its own for the field's response): 23 s on 16 vCPUs (AMD EPYC).", "Our DFT code, RPA@r²SCAN dielectric matrix at one q-point with its ground state (20 atoms, 2 k-points, 1,067 empty bands, 150 eV screening cutoff): 37 s on 16 vCPUs (Intel Xeon).", "Our DFT code, DD-RSH-CAM single point (20 atoms, 24 k-points): 65 s on 16 vCPUs (Intel Xeon).", "Our DFT code, DD-RSH-CAM's screened stand-in single point with band energies (20 atoms, 24 k-points, bands at 3 k-points): 2.8 min on 16 vCPUs (Intel Xeon).", "Our DFT code, r²SCAN single point (20 atoms, 36 k-points): 16 s on 4 vCPUs (Intel Xeon).", "Our DFT code, HSE06 single point with band energies (20 atoms, 24 k-points, bands at 3 k-points): 71 s on 16 vCPUs (AMD EPYC).", "Our DFT code, r²SCAN single point with band energies (20 atoms, 72 k-points, bands at 4 k-points): 28 s on 4 vCPUs (Intel Xeon).", "Our DFT code, r²SCAN DFPT Γ-point phonons, permittivity and Born charges with their ground state (20 atoms, 36 k-points, further k-points of its own for the field's response): 61 s on 16 vCPUs (AMD EPYC).", "pydefect, finite-size charge corrections, 29 runs: 1 to 3 s each on 4 vCPUs, summing to 62 s.", "Its runs, timed or not, include those on the perfect crystal, and the semilocal search for the defect's structures."]}}